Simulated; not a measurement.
{"step": "IrH(PF3)3* → Ir(PF3)3* + H*", "face": "IrAl(110)", "about": "Part of a network of reactions for the thermal atomic layer deposition of IrAl on itself. The slab was cut from the crystal at rev-vdW-DF2's lattice (a = 3.006 Å), and is 6.5 Å thick, with its lowest 50% of atoms held and Al and Ir outermost. In rev-vdW-DF2 it had the lowest surface energy, by only 1 to 3%, of 8 endings of 5 low-index faces that aren't polar, each in its smallest cell, at chemical potentials midway between those of the film's equilibria with its two neighbouring solids. In rev-vdW-DF2's tests of this slab with Cl, CO and an adatom, a finer k-mesh than the energies' moved an energy of adsorption by up to 0.04 eV (2.2%), a wider cell (where the site was the same) by 0.02 eV (1.0%), and more held layers by 0.08 eV (4.1%), where the percentages are of those energies' mean size.", "method": "Plane-wave PAW DFT in our DFT code. rev-vdW-DF2 made the structures and vibrations, from starts that learned potentials proposed, and r²SCAN+rVV10, optB88-vdW and RPBE are single points on those structures. optB88-vdW is close kin to rev-vdW-DF2, so their agreement shows little, and RPBE has no dispersion, so it binds large fragments too weakly. A star marks what is adsorbed. Each fragment is alone in its cell on a clean face, where a film that grows is crowded and rough. Energies are electronic, with no zero-point energy unless they say so. The slab is Al56Ir56, with its lowest 56 atoms held, in a cell of 1.79 nm² by 25 Å, with a dipole correction. Its k-mesh is 2×2 shifted for structures and 2×2 shifted for energies, which are extrapolated from a Gaussian smearing of 0.2 eV. Each energy had a search for lower electronic states. rev-vdW-DF2's also tested for a magnet, and the other methods have spin only where it found one. Wavenumbers are with the slab held still, so by the reduced mass the stretch of a bond to one of its atoms is too low, by up to about half where that atom is much the lighter. Reactants and products are each at their lowest found, and apart, from runs that aren't among those timed here. Atoms count as bonded within 1.22 times the sum of their covalent radii plus 0.1 Å, and hollows of different stacking aren't told apart.", "search": "The learned potential PET-MAD began 18 scans and 40 guesses with the bonds half made, and refined the lowest, which it also tried at 24 other places. Another learned potential climbed from 32 copies of the lowest tops. DFT tried 2 of the lowest paths, and a lower one may exist. Moves between sites and conformers are taken to be faster than the step. One calculator jumped between all these structures, which is the likely cause of any warning on its trajectory's energy.", "known_errors": ["Against 15 barriers of small molecules on Ru, Rh, Ir and NiAl, derived from measurements (three are those of functionals that match molecular beams, one of them RPBE), the mean absolute error was 0.41 eV (46% of the mean size) in rev-vdW-DF2, 0.50 (55%) in r²SCAN+rVV10, 0.35 (39%) in optB88-vdW and 0.16 (18%) in RPBE. On average rev-vdW-DF2 put the 7 from the gas 0.56 eV (77%) too low, the 5 splittings on the surface 0.29 eV (31%) too low and the 3 recombinations 0.28 eV (22%) too high. In rev-vdW-DF2, 29 differences between them of over 0.2 eV (0.87 on average) were 58% off, and 86% had the right sign. So rev-vdW-DF2 missed our pass mark (0.2 eV and 25%, with differences under 50% off and 85% right in sign). RPBE met it. Trends between faces are barely tested. No measured case had a halogen, a precursor or a large ligand, or was on Mo or a silicide.", "In all 26 whole reactions that were checked against tabulated enthalpies (of metal halides, carbonyls and RuO₄), all four methods put the way from the gaseous precursor to the film too far uphill, by a mean 1.6 to 1.9 eV a molecule (47% to 57% of the mean size). Their spread doesn't show this error, and how it's shared among the steps is unknown.", "A random 162 steps were searched again on PET-MAD alone, about three times as hard and from another seed. In rev-vdW-DF2 its top was over 0.1 eV lower (about 14% of a typical barrier) in 24, and that much higher in 11. Only 10 of the lower ones were converged saddles that lead to the products, and those were at most 0.5 eV lower.", "As a test of the program alone, VASP made r²SCAN+rVV10 single points on the same structures for 1099 steps of smaller fragments without spin. Its barriers differed from our DFT code's by a mean 0.004 eV (0.6% of their mean size), and by at most 0.03."], "outcome": "The top is a saddle that was converged on DFT's forces, with a negative curvature along its mode. DFT relaxations from its two sides gave the structures before and after it. Those could stop at 0.05 eV/Å, so either may be a shelf and no true minimum.", "top_above_the_reactants_eV": {"rev-vdW-DF2": 0.04, "r²SCAN+rVV10": 0.04, "optB88-vdW": 0.04, "RPBE": 0.03, "range": "0.01 eV, of values near zero (0.00 eV without RPBE)"}, "reaction_energy_eV": {"rev-vdW-DF2": -0.15, "r²SCAN+rVV10": -0.16, "optB88-vdW": -0.19, "RPBE": -0.27, "range": "0.12 eV, 62% of their mean size (0.04 eV without RPBE)", "signs": "agree"}, "rates": {"about": "By transition-state theory, at kT/h over the highest in free energy of the top and the two sides, with no tunnelling, diffusion or count of equivalent paths. Where two fragments meet, a constant is per site, and is to be multiplied by both coverages. The adsorbate's atoms vibrate harmonically on a rigid slab, with imaginary modes and those under 50 cm⁻¹ raised to that, which understates the entropy of what is loosely bound.", "°C": [200, 300, 400], "forward": {"rev-vdW-DF2_zero_point_change_to_the_top_eV": -0.03, "rev-vdW-DF2_prefactor_over_the_top_at_300_°C_per_s": "9.6e+12", "log10_rate_constant_per_s": {"rev-vdW-DF2": [12.8, 12.9, 12.9], "r²SCAN+rVV10": [12.7, 12.8, 12.9], "optB88-vdW": [12.8, 12.9, 12.9], "RPBE": [12.9, 12.9, 13.0], "range": [0.2, 0.1, 0.1], "range_without_RPBE": [0.1, 0.1, 0.0]}}, "backward": {"rev-vdW-DF2_zero_point_change_to_the_top_eV": -0.03, "rev-vdW-DF2_prefactor_over_the_top_at_300_°C_per_s": "2.3e+12", "log10_rate_constant_per_s": {"rev-vdW-DF2": [10.6, 10.9, 11.1], "r²SCAN+rVV10": [10.4, 10.8, 11.0], "optB88-vdW": [10.2, 10.6, 10.9], "RPBE": [9.5, 10.0, 10.3], "range": [1.1, 0.9, 0.8], "range_without_RPBE": [0.4, 0.3, 0.2]}}}, "in_rev-vdW-DF2": {"apart": {"IrH(PF3)3*": "Ir to 2 Al and 2 Ir; P to 1 Ir; H to 1 Ir", "Ir(PF3)3*": "Ir to 2 Al and 2 Ir", "H*": "H to 1 Ir"}, "along_the_path": {"before": {"eV_against_the_top_on_the_structures_mesh": -0.04, "parting_Ir1–H14_Å": 1.89, "bonded": "Ir to 2 Al and 2 Ir; P to 1 Ir; H to 1 Ir"}, "top": {"eV_against_the_top_on_the_structures_mesh": 0.0, "parting_Ir1–H14_Å": 2.28, "bonded": "Ir to 2 Al and 2 Ir; P to 1 Ir; H to 1 Ir"}, "after": {"eV_against_the_top_on_the_structures_mesh": -0.14, "parting_Ir1–H14_Å": 3.15, "bonded": "Ir to 2 Al and 2 Ir; H to 1 Ir"}}, "at_the_top": {"bonds_to_the_slab_Å": {"Ir1–Al(s)": [2.56, 2.56], "Ir1–Ir(s)": [2.9, 3.03], "P11–Ir(s)": [2.5], "H14–Ir(s)": [1.65]}, "own_bonds_Å": {"Ir1–P3": 2.23, "F2–P3": 1.58, "P3–F4": 1.57, "P3–F5": 1.58, "Ir1–P7": 2.23, "F6–P7": 1.58, "P7–F8": 1.58, "P7–F9": 1.57, "Ir1–P11": 2.28, "F10–P11": 1.62, "P11–F12": 1.62, "P11–F13": 1.63}, "bader_charge_e": -1.04, "bader_charges_e": {"Ir1": -0.89, "F2": -0.8, "P3": 2.45, "F4": -0.78, "F5": -0.8, "F6": -0.8, "P7": 2.45, "F8": -0.8, "F9": -0.78, "F10": -0.82, "P11": 2.26, "F12": -0.82, "F13": -0.79}, "work_function_eV": {"clean": 5.18, "with_it": 5.45}, "d_band_centre_of_the_bonded_atoms_when_clean_eV": -1.7, "largest_move_of_a_slab_atom_Å": 0.13, "wavenumbers_cm-1": "412i 29 35 35 39 40 54 65 70 77 82 104 120 182 188 192 206 211 222 231 236 264 313 337 352 355 366 419 482 492 504 534 664 711 729 794 821 821 827 827 865 1890", "structure_Å": "Ir1 0.00 0.00 1.92; F2 -2.31 -2.01 3.24; P3 -1.72 -0.54 3.23; F4 -1.53 -0.39 4.78; F5 -3.08 0.25 3.11; F6 0.80 2.98 3.11; P7 1.10 1.44 3.23; F8 2.67 1.51 3.23; F9 0.90 1.30 4.78; F10 0.84 -3.39 2.48; P11 1.29 -1.83 2.39; F12 2.90 -1.91 2.50; F13 1.21 -1.75 4.01; H14 -1.29 1.83 1.50; Al(s) 1.27 0.99 -0.08; Al(s) -1.35 -0.86 -0.08; Ir(s) -1.27 1.80 -0.15; Ir(s) 1.20 -1.69 -0.11"}}, "notes": ["Whatever has over nine atoms other than H is in a wider cell than the rest. Each energy is taken against its own cell's clean slab."], "run_times": ["a search for a fragment's poses with the learned potential PET-MAD (126 atoms): 1,109 s on 16 vCPUs (AMD EPYC).", "a search for a step's saddles with the learned potential PET-MAD (126 atoms): 691 s on 16 vCPUs (AMD EPYC).", "rev-vdW-DF2 search for a saddle and its ends in our DFT code, with the learned potential PET-MAD choosing the steps, 2 runs (126 atoms): 628 to 716 s each on 16 vCPUs (AMD EPYC).", "rev-vdW-DF2 relaxation of a slab in our DFT code (112 atoms): 81 s on 16 vCPUs (AMD EPYC).", "rev-vdW-DF2 single point on a slab in our DFT code, with a search for lower electronic states, 3 runs (112 to 126 atoms): 57 to 543 s each on 16 vCPUs (AMD EPYC, Intel Xeon).", "r²SCAN+rVV10 single point on a slab in our DFT code, with a search for lower electronic states, 2 runs (112 to 126 atoms): 245 to 575 s each on 16 vCPUs (AMD EPYC, Intel Xeon).", "optB88-vdW single point on a slab in our DFT code, with a search for lower electronic states, 2 runs (112 to 126 atoms): 72 to 75 s each on 16 vCPUs (AMD EPYC, Intel Xeon).", "RPBE single point on a slab in our DFT code, with a search for lower electronic states, 2 runs (112 to 126 atoms): 50 to 157 s each on 16 vCPUs (AMD EPYC, Intel Xeon).", "searches for saddles and their ends with a learned potential, and not DFT (126 atoms): 8 s on one shared H100.", "rev-vdW-DF2 force constants of an adsorbate by finite differences in our DFT code, 3 runs (126 atoms): 571 to 1,619 s each on 16 vCPUs (AMD EPYC, Intel Xeon)."]}